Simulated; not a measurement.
{"formula": "Gd2Pd2O5", "space_group": "P4_2/m", "property": "relaxed structure and formation energy", "method": {"name": "r²SCAN", "program": "dft", "known_error": "On oxides and halides in our tests, it missed measured formation enthalpies by 0.07 eV per atom and volumes by 1% on average. Its competing phases and elements may have used any of our builds. Put on one zero, their energies agreed within 0.13 meV per atom in nine of ten, but about one magnetic run in fifty ended in another state."}, "notes": ["A learned potential took the relaxation's first steps, and DFT finished it. No distortion of lower symmetry was looked for, except any that an order of spins or orbitals brings, so the crystal may be unstable against one.", "The hull is built from a list of measured and predicted phases of these elements, in the same method. Most of those were relaxed by a learned potential and then loosely by DFT, which in a few left the potential's cell as it was.", "In our tests the cohesive energies of 22 transition metals missed by 0.4 eV per atom on average, and a compound carries its elements' errors in proportion.", "A label such as O1 counts that element's sites, in the structure's order.", "Our list of phases has no other structure of this formula, so none was compared.", "The gap in r²SCAN is typically 20 to 30% too narrow, by our tests.", "r²SCAN can choose the wrong magnetic order, or give one to a crystal that really has none."], "structure": {"cell": {"a": 6.472, "c": 5.507}, "sites": [["Gd", "4j", 0.1046, 0.2583, 0], ["Pd", "4j", 0.4043, 0.6997, 0], ["O", "2e", 0, 0, 0.25], ["O", "8k", 0.1919, 0.6029, 0.2417]], "relaxed_in": "r²SCAN", "before_relaxation": {"source": "a guess, made by putting other elements into another crystal's structure, and relaxing or resizing it with learned potentials", "space_group": "P4_2/m", "cell": {"a": 6.481, "c": 5.506}, "sites": [["Gd", "4j", 0.1044, 0.2576, 0], ["Pd", "4j", 0.4051, 0.7, 0], ["O", "2e", 0, 0, 0.25], ["O", "8k", 0.1917, 0.6039, 0.2417]]}}, "values": {"formation_energy_eV_per_atom": -2.363, "energy_above_hull_meV_per_atom": 0, "cohesive_energy_eV_per_atom": 5.75, "band_gap_eV": 1.53, "gap_is_direct": false, "least_direct_gap_eV": 1.68, "density_g_per_cm3": 8.75, "volume_Å3_per_atom": 12.81, "magnetic_order": "antiferromagnetic", "kind_of_order_is_decided_in_this_method": true, "net_moment_μB_per_formula_unit": 0.0, "dimensions_of_bonding": 3, "is_polar": false, "nearest_neighbours_Å": {"Pd–O": 2.01, "Gd–O": 2.27}, "neighbours": {"Gd": "8 O at 2.27 to 2.66 Å [GdO₈ cube]", "Pd": "4 O (2 at 2.01 and 2 at 2.04 Å) and 1 Pd at 2.87 Å [PdO₄ square, angles 83 to 94°]", "O1": "4 Gd at 2.27 Å", "O2": "2 Pd at 2.01 and 2.04 Å (115° apart) and 3 Gd (1 at 2.41, 1 at 2.50 and 1 at 2.66 Å)"}, "shortest_distances_of_other_pairs_Å": {"Gd–Pd": 3.17, "Gd–Gd": 3.41}, "lowest_mixture_of_other_formulas": [{"formula": "GdPd2O4", "space_group": "I4_1/a", "share_of_atoms": 0.622, "formation_energy_eV_per_atom": -1.762, "structure_is_from": "the Materials Project"}, {"formula": "Gd2O3", "space_group": "Ia-3", "share_of_atoms": 0.333, "formation_energy_eV_per_atom": -3.722, "structure_is_from": "the Materials Project"}, {"formula": "Pd", "share_of_atoms": 0.044}], "energy_above_that_mixture_meV_per_atom": -26}, "notes_on_the_results": {"notes": ["Through its 8 O, Gd shares a face with 1 Gd, edges with 5 Gd and 5 Pd, and corners with 4 Gd and 2 Pd. Through its 4 O, Pd shares edges with 5 Gd, and corners with 2 Gd and 4 Pd (Pd–O–Pd 115°).", "The formation energy is relative to ferromagnetic hcp Gd, fcc Pd (ferromagnetic in r²SCAN, unlike the real metal; the moments lower that metal by about 10 meV per Pd atom) and O₂ molecules.", "The relaxed crystal is itself among the listed phases, one built by analogy with a form of Nd₂Pd₂O₅.", "The band gap is indirect, from X to Γ. The least direct gap lies at Γ."]}, "run_times": {"relaxation_and_ground_state": ["The learned potential PET-OMat, first guess at the structure, which DFT may not use (18 atoms): 11 s on 4 vCPUs (AMD EPYC).", "r²SCAN single point, 12 runs (spin-polarised): from 16 s (18 atoms, 32 k-points, light settings) to 50 s (36 atoms, 18 k-points, light settings) on 4 vCPUs (Intel Xeon), summing to 6.5 min.", "r²SCAN single point, 4 runs (spin-polarised): from 11 s to 37 s (both of those: 18 atoms, 160 k-points) on 16 vCPUs, summing to 1.7 min.", "r²SCAN relaxation (18 atoms, 48 k-points, spin-polarised, 5 steps): 13 s on 16 vCPUs (Intel Xeon).", "r²SCAN single point with band energies, 2 runs (18 atoms, 160 k-points, spin-polarised): 37 s (bands at 35 k-points) and 44 s (bands at 114 k-points) on 16 vCPUs (Intel Xeon).", "Together these used 79 vCPU-minutes."]}}